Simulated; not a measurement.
{"formula": "C18H14Te", "space_group": "C2/c", "property": "spin–orbit splittings at the band edges", "method": {"name": "r²SCAN with spin–orbit coupling", "program": "dft", "known_error": "In our tests on 11 semiconductors with no atom heavier than tellurium, r²SCAN's split-off energies were typically 5% under the measured ones (in Carrier and Wei, arXiv:cond-mat/0403409), while its gaps are usually too narrow, and its spin splittings have had only one test against measurement (Sakano et al., arXiv:1205.3005)."}, "notes": ["The bands, and so the gap, were made self-consistent with spin–orbit coupling, with no atom moved.", "The crystal has an inversion, which with time reversal keeps every level twofold, so no band's spins are split.", "Coordinates of k are in the reciprocal axes of the conventional cell.", "The remaining notes are on the crystal's structure and ground state.", "In a crystal of molecules, the gap in r²SCAN+rVV10 was typically 35 to 45% narrower than by G₀W₀ in our tests."], "structure": {"cell": {"a": 25.355, "b": 4.868, "c": 11.205, "beta": 100.54}, "sites": [["C", "8f", 0.0436, 0.1687, 0.3564], ["C", "8f", 0.0716, 0.3428, 0.415], ["C", "8f", 0.1011, 0.3493, 0.0892], ["C", "8f", 0.1063, 0.4521, 0.975], ["C", "8f", 0.1366, 0.1528, 0.1463], ["C", "8f", 0.1475, 0.3488, 0.9192], ["C", "8f", 0.1779, 0.0516, 0.0917], ["C", "8f", 0.1825, 0.1521, 0.9772], ["C", "8f", 0.2161, 0.163, 0.6518], ["H", "8f", 0.0691, 0.4256, 0.1327], ["H", "8f", 0.1319, 0.0771, 0.2349], ["H", "8f", 0.1515, 0.4261, 0.8305], ["H", "8f", 0.2009, 0.3688, 0.6251], ["H", "8f", 0.2146, 0.0754, 0.9342], ["H", "8f", 0.2215, 0.151, 0.7504], ["H", "8f", 0.2554, 0.1421, 0.626], ["Te", "4e", 0, 0.882, 0.25]], "relaxed_in": "r²SCAN+rVV10", "starting_structure": "a measured one from the Crystallography Open Database"}, "values": {"r²SCAN_gap_without_the_coupling_eV": 2.54, "r²SCAN_gap_with_the_coupling_eV": 2.56, "valence_top_at": "zone-boundary point k = (1, 0, 0)", "conduction_bottom_at": "near k = (0.58, 0, −0.35)", "valence_spin_splitting_meV": 0, "valence_spin_splitting_coefficient_α_eV_Å": 0, "conduction_spin_splitting_meV": 0, "conduction_spin_splitting_coefficient_α_eV_Å": 0}, "ground_state": {"method": "r²SCAN+rVV10", "program": "dft", "energy_above_hull_meV_per_atom": 285, "magnetic_order": "none"}, "notes_on_the_results": {"notes": ["Without the coupling, neither edge is a threefold level that lies clear of the other bands, so no split-off energy is given."]}, "run_times": {"this_property": ["r²SCAN single point, 2 runs (66 atoms): 6 s (15 k-points) and 33 s (80 k-points) on 16 vCPUs (Intel Xeon).", "r²SCAN single point with band energies, 3 runs (66 atoms, 15 k-points): from 12 s (bands at 10 k-points) to 35 s (bands at 49 k-points) on 16 vCPUs (Intel Xeon), summing to 65 s.", "r²SCAN+SOC single point with band energies (66 atoms, 15 k-points, with a search for the band edges over many further k-points): 30 s on 16 vCPUs (Intel Xeon).", "Together these used 36 vCPU-minutes."]}}